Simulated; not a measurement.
{"series": "The Σ73 (981)[-111] symmetric tilt boundary in bcc crystals", "what_changes": "the crystal", "about": "These values are gathered from the members' own records, and the series may have further members that aren't given here. A pair of members is compared in the methods that have both. The methods disagree on it if two put it in opposite orders, each by more than any stated margin, and it's otherwise too close to tell if one is within that margin. Signs are counted likewise. A percentage is null where the mean size is within the margin. Agreement between methods doesn't show that they're right.", "quantities": [{"quantity": "the boundary's energy, in J/m²", "methods_and_checks": ["DFT at 0 K in the DFT code, on the lowest form that a search with potentials found, but for any that was set aside. r²SCAN relaxed it, and PBEsol and RPBE are single points, scaled to their own bulk volumes. The parted faces keep the boundary's repeat, with no larger reconstruction, and may keep part of the boundary. This sort missed its lab check, of clean boundaries in metals. The median of three of our higher-energy boundaries stood for a polycrystal. The energies were measured hot, and ours are at 0 K. Works of separation are unchecked."], "members": [{"member": "Mo", "r²SCAN": 1.484, "PBEsol": 1.461, "RPBE": 1.34}, {"member": "W", "r²SCAN": 1.936, "PBEsol": 1.87, "RPBE": 1.742}], "agreement": {"margin": 0.02, "all methods": {"on_each_member's_sign": {"agree": 2, "disagree": 0}, "on_each_pair's_order": {"agree": 1, "disagree": 0}}, "PBEsol against r²SCAN": {"on_each_member's_sign": {"agree": 2, "disagree": 0}, "on_each_pair's_order": {"agree": 1, "disagree": 0}, "mean_difference": -0.0445, "mean_absolute_difference_as_percent_of_the_mean_size": 2.6, "mean_absolute_difference_in_changes_between_members_as_percent_of_their_mean_size": 9.5}, "RPBE against r²SCAN": {"on_each_member's_sign": {"agree": 2, "disagree": 0}, "on_each_pair's_order": {"agree": 1, "disagree": 0}, "mean_difference": -0.169, "mean_absolute_difference_as_percent_of_the_mean_size": 9.9, "mean_absolute_difference_in_changes_between_members_as_percent_of_their_mean_size": 11.1}}}, {"quantity": "the work of separation, in J/m²", "methods_and_checks": ["DFT at 0 K in the DFT code, on the lowest form that a search with potentials found, but for any that was set aside. r²SCAN relaxed it, and PBEsol and RPBE are single points, scaled to their own bulk volumes. The parted faces keep the boundary's repeat, with no larger reconstruction, and may keep part of the boundary. This sort missed its lab check, of clean boundaries in metals. The median of three of our higher-energy boundaries stood for a polycrystal. The energies were measured hot, and ours are at 0 K. Works of separation are unchecked."], "members": [{"member": "Mo", "r²SCAN": 4.79, "PBEsol": 5.03, "RPBE": 4.13}, {"member": "W", "r²SCAN": 5.39, "PBEsol": 5.53, "RPBE": 4.66}], "agreement": {"margin": 0.04, "all methods": {"on_each_member's_sign": {"agree": 2, "disagree": 0}, "on_each_pair's_order": {"agree": 1, "disagree": 0}}, "PBEsol against r²SCAN": {"on_each_member's_sign": {"agree": 2, "disagree": 0}, "on_each_pair's_order": {"agree": 1, "disagree": 0}, "mean_difference": 0.19, "mean_absolute_difference_as_percent_of_the_mean_size": 3.7, "mean_absolute_difference_in_changes_between_members_as_percent_of_their_mean_size": 16.7}, "RPBE against r²SCAN": {"on_each_member's_sign": {"agree": 2, "disagree": 0}, "on_each_pair's_order": {"agree": 1, "disagree": 0}, "mean_difference": -0.695, "mean_absolute_difference_as_percent_of_the_mean_size": 13.7, "mean_absolute_difference_in_changes_between_members_as_percent_of_their_mean_size": 11.7}}}, {"quantity": "the excess volume, in Å³/Å²", "methods_and_checks": ["DFT at 0 K in the DFT code, on the lowest form that a search with potentials found, but for any that was set aside. r²SCAN relaxed it, and PBEsol and RPBE are single points, scaled to their own bulk volumes. The parted faces keep the boundary's repeat, with no larger reconstruction, and may keep part of the boundary. This sort missed its lab check, of clean boundaries in metals. The median of three of our higher-energy boundaries stood for a polycrystal. The energies were measured hot, and ours are at 0 K. Works of separation are unchecked."], "members": [{"member": "Mo", "r²SCAN": 0.13}, {"member": "W", "r²SCAN": 0.16}]}]}